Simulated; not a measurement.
{"formula": "Bi12O16F5", "space_group": "P-1", "property": "band gap", "method": {"name": "HSE06, without phonons or spin–orbit coupling, but for the values that name the coupling", "program": "dft", "known_error": "We have no test on such magnets, and in our tests on 44 magnetic insulators of 3d metals HSE06 missed the measured gap by 0.7 eV on average."}, "notes": ["The least direct gap is taken within one spin.", "That is with the moments along c, and is only an estimate, since a magnet's band edges may be other states in the two methods.", "Coordinates of k are in the reciprocal axes of the conventional cell.", "The remaining notes are on the crystal's structure and ground state.", "r²SCAN can choose the wrong magnetic order, or give one to a crystal that really has none."], "caution": "The crystal's structure or ground state is in some doubt; see the notes after the results.", "structure": {"cell": {"a": 7.684, "b": 10.444, "c": 13.393, "alpha": 79.19, "beta": 84.46, "gamma": 85.98}, "sites": [["Bi", "2i", 0.0307, 0.4332, 0.8697], ["Bi", "2i", 0.0773, 0.2596, 0.6372], ["Bi", "2i", 0.1219, 0.052, 0.3802], ["Bi", "2i", 0.1832, 0.8996, 0.1383], ["Bi", "2i", 0.2157, 0.4367, 0.3913], ["Bi", "2i", 0.2425, 0.737, 0.8854], ["Bi", "2i", 0.2594, 0.2737, 0.1103], ["Bi", "2i", 0.2926, 0.5721, 0.6332], ["Bi", "2i", 0.319, 0.1037, 0.862], ["Bi", "2i", 0.3711, 0.9468, 0.6176], ["Bi", "2i", 0.4211, 0.7491, 0.3704], ["Bi", "2i", 0.4593, 0.59, 0.1188], ["O", "2i", 0.0082, 0.635, 0.9359], ["O", "2i", 0.0491, 0.2057, 0.8083], ["O", "2i", 0.077, 0.4492, 0.6951], ["O", "2i", 0.0962, 0.0637, 0.5527], ["O", "2i", 0.1358, 0.6167, 0.4451], ["O", "2i", 0.1743, 0.8672, 0.3133], ["O", "2i", 0.2237, 0.4599, 0.1647], ["O", "2i", 0.2305, 0.7264, 0.0633], ["O", "2i", 0.2672, 0.5789, 0.7968], ["O", "2i", 0.2895, 0.2679, 0.9481], ["O", "2i", 0.3007, 0.3784, 0.5429], ["O", "2i", 0.327, 0.1411, 0.6841], ["O", "2i", 0.3845, 0.9589, 0.4465], ["O", "2i", 0.4423, 0.5403, 0.328], ["O", "2i", 0.451, 0.7879, 0.2], ["O", "2i", 0.4866, 0.6275, 0.9407], ["F", "1a", 0, 0, 0], ["F", "1d", 0.5, 0, 0], ["F", "2i", 0.0178, 0.9176, 0.7871], ["F", "2i", 0.1233, 0.7771, 0.6182], ["F", "2i", 0.4573, 0.2519, 0.3735], ["F", "2i", 0.4778, 0.0776, 0.2163]], "relaxed_in": "r²SCAN", "starting_structure": "a calculated one from the Alexandria database"}, "values": {"band_gap_eV": 1.09, "gap_type": "between opposite spins", "valence_top_at": "Γ", "conduction_bottom_at": "zone-boundary point k = (0.5, 0, 0)", "least_direct_gap_eV": 1.38, "least_direct_gap_at": "zone-boundary point k = (0.5, 0, 0)", "band_gap_with_spin_orbit_eV": 1.09, "sizes_of_the_largest_moments_within_atomic_spheres_μB": {"O": 0.21, "Bi": 0.13}}, "ground_state": {"method": "r²SCAN", "program": "dft", "energy_above_hull_meV_per_atom": 44, "band_gap_eV": 0.43, "band_gap_with_spin_orbit_eV": 0.43, "magnetic_order": "ferromagnetic", "kind_of_order_is_decided_in_this_method": false}, "notes_on_the_results": {"notes": ["The valence top is in the majority spin, and the conduction bottom in the other.", "Spin–orbit coupling doesn't change the gap in r²SCAN on this structure, and so is taken not to change HSE06's.", "The coupling changes the ground state's gap by at most a third, and on average narrows its direct gaps by under a third of the least one, so the bands are taken not to be inverted by it.", "The remaining notes are on the crystal's structure and ground state.", "The crystal's relaxation began in space group C2 with 33 atoms in the primitive cell, and didn't keep that symmetry.", "The magnetic order is undecided, since the lowest states are too close to rank with confidence.", "The gap depends on the order: in r²SCAN and on the same k-points, another state, with opposed spins and no net moment, has a gap that is 0.06 eV wider.", "The ground state's band edges weren't searched for again with spin–orbit coupling, so its gap with that may be too wide."]}, "run_times": {"this_property": ["HSE06 single point with band energies (66 atoms, 4 k-points, bands at 2 k-points, spin-polarised): 2.4 min on 32 vCPUs (AMD EPYC)."]}}